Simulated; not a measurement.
{"formula": "MgSi2B12", "space_group": "Pnma", "property": "point defect", "of": {"defect": "Si vacancy", "site": ["Si", "4c", 0.0817, 0.25, 0.8679]}, "method": {"name": "HSE06 supercell at one k-point, with the atoms held where r²SCAN left them after a search in PBEsol, and corrected for its size", "program": "VASP 6.6.1, with our DFT code for the band gap and the permittivities, and pydefect 0.10.1 for the correction"}, "notes": ["VASP then ran HSE06 on six of the defect's structures and on the perfect cell, with the atoms held. Those are the states that were stable in r²SCAN or might become so, and the hybrid hasn't tested any other charge. The valence-band top is the perfect cell's highest level, moved by r²SCAN's step from its k-point to the true top, and the gap of 2.6 eV is HSE06's by our DFT code.", "The remaining notes are on the crystal's structure and ground state.", "The gap in r²SCAN is typically 20 to 30% too narrow, by our tests."], "caution": "Some of these results are doubtful; see the notes after them.", "structure": {"cell": {"a": 11.003, "b": 6.113, "c": 8.377}, "sites": [["Mg", "4c", 0.0709, 0.25, 0.1589], ["Si", "4c", 0.0817, 0.25, 0.8679], ["Si", "4c", 0.4155, 0.25, 0.1012], ["B", "4c", 0.1007, 0.25, 0.4454], ["B", "4c", 0.1534, 0.25, 0.6487], ["B", "4c", 0.3526, 0.25, 0.3454], ["B", "4c", 0.403, 0.25, 0.5569], ["B", "8d", 0.1693, 0.5148, 0.9668], ["B", "8d", 0.1728, 0.017, 0.5301], ["B", "8d", 0.2082, 0.5919, 0.1662], ["B", "8d", 0.213, 0.091, 0.3335]], "relaxed_in": "r²SCAN", "starting_structure": "a measured one from the Crystallography Open Database"}, "values": {"host_band_gap_eV": 2.64, "stable_charges": [2, 0, -1, -2, -3], "transition_levels": [{"charges": "+2/0", "above_valence_band_eV": 0.55, "below_conduction_band_eV": 2.09}, {"charges": "0/-1", "above_valence_band_eV": 1.17, "below_conduction_band_eV": 1.47}, {"charges": "-1/-2", "above_valence_band_eV": 1.79, "below_conduction_band_eV": 0.84}, {"charges": "-2/-3", "above_valence_band_eV": 2.03, "below_conduction_band_eV": 0.61}]}, "ground_state": {"method": "r²SCAN", "program": "our DFT code", "energy_above_hull_meV_per_atom": 0, "magnetic_order": "none"}, "notes_on_the_results": {"notes": ["Charges from +2 to −4 were calculated, in a supercell of 120 atoms whose images lie 10.4 Å apart. There, at one mean-value k-point, away from Γ, VASP relaxed 26 defect structures with PBEsol, and then, with r²SCAN, the best at each charge that the defect held. A relaxation stops, often at its first step in the second functional, once it is predicted to gain under 4 meV more in the first or 8 meV in the second, and that gain is counted. One that runs out of steps may have up to 50 meV left. The size correction (after Kumagai and Oba) uses a static permittivity of 9.2 to 11.9 by axis. Of two sites it is on the one that is lowest at a charge of 0, by 0.27 eV in PBEsol. Its other charges were started only there, and on another site its levels may differ.", "As the Fermi level rises through the gap, the defect's charge goes from +2 to 0, then −1, then −2, then −3. (+2/0) lies 0.55 eV above the valence-band top and 2.09 eV below the conduction-band bottom. It takes more than one electron at once (negative U), and there the charge +1 lies 0.24 eV higher. (0/−1) lies 1.17 eV above the valence-band top and 1.47 eV below the conduction-band bottom. (−1/−2) lies 1.79 eV above the valence-band top and 0.84 eV below the conduction-band bottom. (−2/−3) lies 2.03 eV above the valence-band top and 0.61 eV below the conduction-band bottom.", "Counting from the valence-band top, the study from r²SCAN's energies, in the same gap, has (+2/0) at 0.65 eV; (0/−1) at 1.22 eV; (−1/−2) at 1.90 eV; (−2/−3) at 2.04 eV.", "At a charge of 0, one B atom nearby moves 2.4 Å, into the empty site, and then has 3 B at 1.81 to 1.86 Å. At a charge of −1, with one unpaired electron and 60% of the atoms' spin on three B, one B atom nearby moves 2.4 Å, into the empty site, and then has 3 B at 1.81 to 1.86 Å. At a charge of −2, one B atom nearby moves 2.4 Å, into the empty site, and then has 3 B at 1.82 to 1.89 Å. At a charge of +2, its 4 nearest B (at first 2.00 to 2.06 Å away) move about 0.15 Å outwards. At a charge of −3, with one unpaired electron and 49% of the atoms' spin on one B, one B atom nearby moves 2.5 Å, into the empty site, and then has 3 B at 1.81 to 1.86 Å.", "At a charge of 0, −1, −2 and −3 it has in effect become B on Si's site beside a vacancy of B. No barrier to that change was calculated, so a plain vacancy may persist, with other levels. Only the nearest neighbours are listed, so longer bonds may be left out.", "The charge −2 is stable by only 0.12 eV, which is within this method's error, so it may not be stable at all. HSE06 often makes so wide a gap too narrow, by a few tenths of an eV or, in the widest, by over 2 eV, so levels may lie further from one edge or both than is given, and one just inside the true gap may be missed."], "on_the_method": {"known_error": "This sort of defect wasn't checked systematically, but donors' levels deeper than 0.1 eV were 0.3 eV from measured ones on average, and anion vacancies' 0.5 eV."}}, "run_times": {"this_property": ["Our DFT code, r²SCAN single point (60 atoms, 16 k-points): 11 s on 4 vCPUs (AMD EPYC).", "Our DFT code, HSE06 single point with band energies (60 atoms, 16 k-points, bands at 4 k-points): 3.1 min on 32 vCPUs (AMD EPYC).", "Our DFT code, r²SCAN single point with band energies (60 atoms, 54 k-points, bands at 4 k-points): 25 s on 16 vCPUs (Intel Xeon).", "Our DFT code, r²SCAN DFPT Γ-point phonons, permittivity and Born charges with their ground state (60 atoms, 36 k-points, further k-points of its own for the field's response): 2.7 min on 16 vCPUs (Intel Xeon).", "pydefect, finite-size charge corrections, 32 runs: 2 to 4 s each on 4 vCPUs, summing to 76 s.", "Its runs, timed or not, include those on the perfect crystal, and the semilocal search for the defect's structures."]}}